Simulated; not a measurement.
{"formula": "La2Pd2AsP", "space_group": "P-6m2", "property": "Bader charges", "method": {"name": "r²SCAN, with Bader's analysis of the density", "program": "our DFT code", "known_error": "In our tests on over 100 crystals, our DFT code's and VASP's mean charges of an element differed by 0.01 e in the median, and by about 0.3 e at most, in perchlorates, where our DFT code's match a calculation with all the electrons."}, "notes": ["Sites are numbered by element in the order of the structure's list, and are given only where an element's atoms differ by 0.05 e or more.", "A Bader charge is not an oxidation state: in a salt it's usually smaller, and in an alloy it also counts how the atoms share the space.", "Our own script averages the atoms' charges, and gives any maximum of the density on a bond between two like atoms of a non-metal or metalloid to those atoms.", "Electrons between the atoms, as in an electride, count as an atom's unless the density has a maximum there."], "structure": {"cell": {"a": 4.346, "c": 7.994}, "sites": [["La", "2g", 0, 0, 0.2465], ["Pd", "1c", "1/3", "2/3", 0], ["Pd", "1f", "2/3", "1/3", 0.5], ["As", "1d", "1/3", "2/3", 0.5], ["P", "1e", "2/3", "1/3", 0]], "relaxed_in": "r²SCAN", "starting_structure": "a calculated one from the Open Quantum Materials Database"}, "values": {"mean_charges_e": {"La": 1.66, "Pd": -0.63, "As": -0.97, "P": -1.1}, "charges_of_unlike_sites_e": {"Pd1": -0.59, "Pd2": -0.67}, "mean_basin_volumes_Å3": {"La": 21.1, "Pd": 21.1, "As": 23.6, "P": 22.8}}, "ground_state": {"method": "r²SCAN", "program": "our DFT code", "energy_above_hull_meV_per_atom": 7, "magnetic_order": "none"}, "run_times": {"this_property": ["Our DFT code, r²SCAN single point with Bader charges (6 atoms, 1,008 k-points): 29 s on 4 vCPUs (AMD EPYC)."]}}